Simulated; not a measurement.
{"step": "SiH2Cl2* → SiHCl2* + H*", "covered_by": "CO*, 6 in the cell, or 5.7 a nm²", "face": "δ-Ni₂Si(100)", "about": "Part of a network of reactions for the thermal atomic layer deposition of Ni2Si on itself. The slab was cut from the crystal at rev-vdW-DF2's lattice (a = 5.016, b = 3.715, c = 7.040 Å), and is 6.9 Å thick, with its lowest 44% of atoms held and Ni outermost. In rev-vdW-DF2 it had the lowest surface energy, by only 1 to 3%, of 57 endings of 9 low-index faces that aren't polar, each in its smallest cell, at chemical potentials midway between those of the film's equilibria with its two neighbouring solids. In rev-vdW-DF2's tests of this slab with Cl, CO and an adatom, a finer k-mesh than the energies' moved an energy of adsorption by up to 0.007 eV (0.5%), a wider cell (where the site was the same) by 0.009 eV (0.7%), and more held layers by 0.07 eV (5.0%), where the percentages are of those energies' mean size. The film is taken to be this form of the crystal, though it may grow in another, or be amorphous.", "method": "Plane-wave PAW DFT in our DFT code. rev-vdW-DF2 made the structures and vibrations, from starts that learned potentials proposed, and r²SCAN+rVV10, optB88-vdW and RPBE are single points on those structures. optB88-vdW is close kin to rev-vdW-DF2, so their agreement shows little. RPBE has no dispersion, so it binds large fragments too weakly, to the slab and to each other. A star marks what is adsorbed. Energies are electronic, with no zero-point energy unless they say so. PET-MAD ran with D3 dispersion. The slab is Ni48Si24, with its lowest 32 atoms held, in a cell of 1.05 nm² by 22.5 Å, with a dipole correction. Its k-mesh is 2×2 shifted for structures and 3×3 for energies, which are extrapolated from a Gaussian smearing of 0.2 eV. Each energy had a search for lower electronic states. rev-vdW-DF2's also tested for a magnet, and the other methods have spin only where it found one. In a bond or a structure the slab's atoms are marked (s) and the layer's (l), and z is from the slab's highest atom under the layer alone. Atoms count as bonded within 1.22 times the sum of their covalent radii plus 0.1 Å, and hollows of different stacking aren't told apart. Wavenumbers are with the slab held still, so by the reduced mass the stretch of a bond to one of its atoms is too low, by up to about half where that atom is much the lighter. The layer is held still too, so the stretch of a heavy atom's bond to one of its light atoms can be several times too low. The layer's copies are spectators, and whatever the equation names is added to them. Every structure has that same count, which stay whole on the slab but are arranged anew, and its energy is taken against the layer alone, as its own search arranged it, which needn't be the lowest way. What is added can squeeze the spectators into the rest of a small cell, which can cost more than on a wide face at this coverage. Only a metal atom that is added, bare or in a complex, may bond to spectators, and not if one of its ligands is their like. Any other bond to one counts as another species, and so as another step. Whether such a layer would form, or last at a process's temperature, isn't tested here. Each reactant and product is at its lowest found, in a cell of its own with the whole layer. But SiH2Cl2* was sought by landing the free molecule, so a lower form may lie behind a barrier. A path may pass through such a form, and the values still count from the given one.", "the_layer_alone_in_rev-vdW-DF2": {"copies_by_their_bonds": {"C to 1 Ni": 6}}, "search": "The learned potential PET-MAD began 18 scans and 40 guesses with the bonds half made, tried tops in 64 further arrangements of the spectators, and refined the lowest. DFT tried 2 of its lowest paths, and a lower one may exist. Moves between sites, of the spectators too, are taken to be faster than the step.", "known_errors": ["Against 15 barriers of small molecules on Ru, Rh, Ir and NiAl, derived from measurements (three are those of functionals that match molecular beams, one of them RPBE), the mean absolute error was 0.41 eV (46% of the mean size) in rev-vdW-DF2, 0.50 (55%) in r²SCAN+rVV10, 0.35 (39%) in optB88-vdW and 0.16 (18%) in RPBE. On average rev-vdW-DF2 put the 7 from the gas 0.56 eV (77%) too low, the 5 splittings on the surface 0.29 eV (31%) too low and the 3 recombinations 0.28 eV (22%) too high. In rev-vdW-DF2, 29 differences between them of over 0.2 eV (0.87 on average) were 58% off, and 86% had the right sign. So rev-vdW-DF2 missed our pass mark (0.2 eV and 25%, with differences under 50% off and 85% right in sign). RPBE met it. Trends between faces are barely tested. No measured case had a halogen, a precursor or a large ligand, or was on Mo or a silicide.", "That check is of clean faces. Among spectators only two values were checked, water's binding among O on Ru and CO's barrier to burning among O on Rh (with 0.44 of a layer, against the measured 0.5), and the mean absolute error was 0.18 eV (20% of the mean size) in rev-vdW-DF2, 0.33 (37%) in r²SCAN+rVV10, 0.18 (21%) in optB88-vdW and 0.27 (30%) in RPBE. These are too few for a pass.", "A lower arrangement may exist. A fragment that is no step's reactant has seldom had such a start.", "Of 161 random states and tops on covered faces, a search twice as long from another seed found one lower by over 0.1 eV for 29 (18%), by 1.12 eV at most, and only a higher one for 25. It found one for 1 of the 2 that had none.", "In 14 random cases with no spin in the narrower cells, VASP's r²SCAN+rVV10 gave the saddles' heights over their two ends within 0.008 eV of this program's on average (1.0% of their mean size), and 0.04 eV at worst."], "outcome": "The top is a saddle that was converged on DFT's forces, with a negative curvature along its mode. DFT relaxations from its two sides gave the structures before and after it. Those could stop at 0.05 eV/Å, so either may be a shelf and no true minimum.", "top_above_the_reactants_eV": {"covered": {"rev-vdW-DF2": 0.04, "r²SCAN+rVV10": 0.04, "optB88-vdW": 0.05, "RPBE": 0.06, "range": "0.02 eV, of values near zero (0.01 eV without RPBE)"}, "clean": {"rev-vdW-DF2": 0.05, "r²SCAN+rVV10": 0.08, "optB88-vdW": 0.08, "RPBE": 0.08}}, "top_above_the_free_molecule_eV": {"covered": {"rev-vdW-DF2": -1.25, "r²SCAN+rVV10": -1.55, "optB88-vdW": -1.21, "RPBE": -0.04, "range": "1.51 eV, 149% of their mean size (0.34 eV without RPBE)", "signs": "agree"}, "clean": {"rev-vdW-DF2": -1.79, "r²SCAN+rVV10": -2.08, "optB88-vdW": -1.64, "RPBE": -0.94}}, "top_above_the_products_eV": {"covered": {"rev-vdW-DF2": 0.08, "r²SCAN+rVV10": 0.08, "optB88-vdW": 0.11, "RPBE": 0.04, "range": "0.07 eV, of values near zero (0.03 eV without RPBE)"}, "clean": {"rev-vdW-DF2": 0.26, "r²SCAN+rVV10": 0.36, "optB88-vdW": 0.16, "RPBE": 0.15}}, "reaction_energy_eV": {"covered": {"rev-vdW-DF2": -0.04, "r²SCAN+rVV10": -0.04, "optB88-vdW": -0.07, "RPBE": 0.02, "range": "0.09 eV, of values near zero (0.03 eV without RPBE)", "signs": "too near zero to tell"}, "clean": {"rev-vdW-DF2": -0.21, "r²SCAN+rVV10": -0.29, "optB88-vdW": -0.08, "RPBE": -0.07}}, "rise_of_the_top_from_the_clean_face_eV": {"rev-vdW-DF2": 0.54, "r²SCAN+rVV10": 0.53, "optB88-vdW": 0.43, "RPBE": 0.89, "range": "0.46 eV, 77% of their mean size (0.11 eV without RPBE)", "signs": "agree"}, "entrance": "PET-MAD pressed the molecule through the layer onto the slab and lifted it off in several ways, and DFT relaxed only the highest point of the lowest one or two, with the height of its centre held and springs that keep its bonds from stretching far, which can raise it. A point whose layer then moved by over 0.8 Å is passed over, so the easiest way in may be lower. It lay 4.4 Å from the slab, and at -0.24 eV against the free molecule in rev-vdW-DF2. So no clear barrier over the gas was seen, but the potential may hide one further in. The layer moved by up to 0.4 Å in that relaxation, so a point further in may lie higher.", "rates": {"about": "By transition-state theory, at kT/h over the highest in free energy of the top and the two sides, with no tunnelling, diffusion or count of equivalent paths. Where two fragments meet, a constant is per site, and is to be multiplied by both coverages. The adsorbate's atoms vibrate harmonically on a rigid slab, with imaginary modes and those under 50 cm⁻¹ raised to that, which understates the entropy of what is loosely bound. They leave out the layer's own vibrations and the entropy of its arrangements.", "°C": [200, 300, 400], "forward": {"rev-vdW-DF2_zero_point_change_to_the_top_eV": -0.04, "rev-vdW-DF2_prefactor_over_the_top_at_300_°C_per_s": "9.1e+12", "log10_rate_constant_per_s": {"rev-vdW-DF2": [13.0, 13.0, 13.1], "r²SCAN+rVV10": [13.0, 13.0, 13.0], "optB88-vdW": [12.8, 12.9, 13.0], "RPBE": [12.7, 12.8, 12.9], "range": [0.3, 0.2, 0.2], "range_without_RPBE": [0.2, 0.1, 0.1]}}, "backward": {"rev-vdW-DF2_zero_point_change_to_the_top_eV": -0.06, "rev-vdW-DF2_prefactor_over_the_top_at_300_°C_per_s": "4.4e+12", "log10_rate_constant_per_s": {"rev-vdW-DF2": [12.4, 12.5, 12.5], "r²SCAN+rVV10": [12.4, 12.5, 12.5], "optB88-vdW": [12.0, 12.1, 12.2], "RPBE": [12.8, 12.8, 12.8], "range": [0.8, 0.7, 0.6], "range_without_RPBE": [0.4, 0.4, 0.3]}}, "from_the_gas": {"about": "Of an ideal gas that is trapped at every collision, and then either leaves or takes this step, on 15 sites a nm². It assumes a free way to where the path begins, which may be a ready hole in the layer, so the real chance may be orders of magnitude lower.", "collisions_per_site_and_s_at_10_Pa": [8000.0, 7300.0, 6700.0], "log10_chance_per_collision_if_the_way_in_is_free": {"rev-vdW-DF2": [0.0, 0.0, 0.0], "r²SCAN+rVV10": [0.0, 0.0, 0.0], "optB88-vdW": [0.0, 0.0, 0.0], "RPBE": [-3.6, -3.6, -3.6], "range": [3.6, 3.6, 3.6], "range_without_RPBE": [0.0, 0.0, 0.0]}}}, "in_rev-vdW-DF2": {"apart": {"SiH2Cl2*": "Si to 2 Ni; H to 1 Ni (×2)", "SiHCl2*": "Si to 2 Ni; Cl to 1 Ni", "H*": "H to 1 Ni and 1 Si"}, "along_the_path": {"before": {"eV_against_the_top_on_the_structures_mesh": -0.04, "parting_Si2–H3_Å": 1.78, "bonded": "Si to 2 Ni; H to 1 Ni (×2)"}, "top": {"eV_against_the_top_on_the_structures_mesh": 0.0, "parting_Si2–H3_Å": 2.16, "bonded": "Si to 2 Ni; H to 1 Ni (×2)"}, "after": {"eV_against_the_top_on_the_structures_mesh": -0.02, "parting_Si2–H3_Å": 2.51, "bonded": "Si to 2 Ni; H to 1 Ni and 1 Si; H to 1 Ni"}}, "at_the_top": {"bonds_to_the_slab_Å": {"Si2–Ni(s)": [2.24, 2.26], "H3–Ni(s)": [1.52], "H4–Ni(s)": [1.58]}, "own_bonds_Å": {"Cl1–Si2": 2.06, "Si2–H4": 1.73, "Si2–Cl5": 2.06}, "bader_charge_e": -0.05, "bader_charges_e": {"Cl1": -0.72, "Si2": 2.0, "H3": -0.19, "H4": -0.42, "Cl5": -0.72}, "work_function_eV": {"the_layer_alone": 5.7, "with_it": 5.73}, "wavenumbers_cm-1": "388i 67 83 85 129 143 254 269 435 512 532 537 981 1622 1765", "to_the_nearest_spectators_Å": ["Cl1–C(l) 3.20", "Cl5–C(l) 3.20", "H3–C(l) 3.26"], "structure_Å": "Cl1 0.00 0.00 2.95; Si2 0.96 -1.32 1.68; H3 2.35 0.14 0.88; H4 -0.23 -2.55 1.56; Cl5 2.32 -2.22 2.95; Ni(s) 1.70 -0.54 -0.31; Ni(s) -0.05 -2.38 0.00; C(l) -0.97 2.56 1.29; C(l) 4.93 -3.04 1.29; C(l) 4.51 2.43 1.71"}}, "doubts": ["Some of these results are doubtful; see the notes after them."], "notes_on_the_results": {"doubts": ["In rev-vdW-DF2 1 of 4 starts of SiH2Cl2* didn't stay as they were. The lowest of those became SiHCl2* + H*, 0.25 eV above the given state, which may be short-lived.", "On PET-MAD 42 of 112 starts of SiH2Cl2* on the clean face broke up, so it may split as it lands. Its state is only the lowest that stayed whole."]}, "run_times": ["a search for a fragment's layers with the learned potential PET-MAD (112 atoms): 4,357 s on 16 vCPUs (AMD EPYC).", "anneals by molecular dynamics, and relaxations with a learned potential, and not DFT (84 atoms): 110 s on one shared H100.", "relaxations with a learned potential, and not DFT (84 atoms): 2 s on one shared H100.", "rev-vdW-DF2 relaxation of a slab in our DFT code, 5 runs (84 atoms): 108 to 246 s each on 16 vCPUs (AMD EPYC, Intel Xeon).", "rev-vdW-DF2 single point on a slab in our DFT code, with a search for lower electronic states, 3 runs (84 to 89 atoms): 34 to 335 s each on 16 vCPUs (AMD EPYC).", "a search for a fragment's poses with the learned potential PET-MAD (77 atoms): 898 s on 16 vCPUs (AMD EPYC).", "a search for a step's saddles with the learned potential PET-MAD, 2 runs (77 to 89 atoms): 380 to 1,549 s each on 16 vCPUs (AMD EPYC, Intel Xeon).", "a search for a fragment's poses among spectators with the learned potential PET-MAD (89 atoms): 808 s on 16 vCPUs (Intel Xeon).", "rev-vdW-DF2 search for a saddle and its ends in our DFT code, with the learned potential PET-MAD choosing the steps (89 atoms): 237 s on 16 vCPUs (AMD EPYC).", "r²SCAN+rVV10 single point on a slab in our DFT code, with a search for lower electronic states, 2 runs (84 to 89 atoms): 208 to 311 s each on 16 vCPUs (AMD EPYC, Intel Xeon).", "optB88-vdW single point on a slab in our DFT code, with a search for lower electronic states, 2 runs (84 to 89 atoms): 62 to 119 s each on 16 vCPUs (AMD EPYC, Intel Xeon).", "RPBE single point on a slab in our DFT code, with a search for lower electronic states, 2 runs (84 to 89 atoms): 38 to 42 s each on 16 vCPUs (AMD EPYC).", "rev-vdW-DF2 force constants of an adsorbate by finite differences in our DFT code (89 atoms): 664 s on 16 vCPUs (Intel Xeon)."]}